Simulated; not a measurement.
{"formula": "Pd8AuZn2", "space_group": "C2/m", "property": "relaxed structure and formation energy", "method": {"name": "r²SCAN", "program": "dft", "known_error": "On alloys and other crystals with few anions or none in our tests, it missed measured formation enthalpies by 0.05 eV per atom and volumes by 1.5% on average. Its competing phases and elements may have used any of our builds. Put on one zero, their energies agreed within 0.13 meV per atom in nine of ten, but about one magnetic run in fifty ended in another state."}, "notes": ["A learned potential took the relaxation's first steps, and DFT finished it. No distortion of lower symmetry was looked for, except any that an order of spins or orbitals brings, so the crystal may be unstable against one.", "The values with spin–orbit coupling rest on a further run, with no atom moved. All the others leave it out.", "The hull is built from a list of measured and predicted phases of these elements, in the same method. Most of those were relaxed by a learned potential and then loosely by DFT, which in a few left the potential's cell as it was.", "In our tests the cohesive energies of 22 transition metals missed by 0.4 eV per atom on average, and a compound carries its elements' errors in proportion.", "The states at the Fermi level are averaged over about 0.1 eV.", "A label such as Pd1 counts that element's sites, in the structure's order.", "The formation energy is relative to fcc Pd (ferromagnetic in r²SCAN, unlike the real metal; the moments lower that metal by about 10 meV per Pd atom), fcc Au and hcp Zn.", "Our list of phases has no other structure of this formula, so none was compared."], "values": {"formation_energy_eV_per_atom": -0.28, "energy_above_hull_meV_per_atom": 4, "cohesive_energy_eV_per_atom": 3.84, "band_gap_eV": 0.0, "states_at_fermi_level_per_eV_per_atom": 0.69, "unenhanced_sommerfeld_coefficient_mJ_per_K2_per_mol_of_atoms": 1.62, "density_g_per_cm3": 11.99, "volume_Å3_per_atom": 14.85, "magnetic_order": "none", "formation_energy_with_spin_orbit_eV_per_atom": -0.281, "band_gap_with_spin_orbit_eV": 0.0, "states_at_fermi_level_with_spin_orbit_per_eV_per_atom": 0.68, "dimensions_of_bonding": 3, "is_polar": false, "nearest_neighbours_Å": {"Pd–Zn": 2.63, "Pd–Au": 2.73}, "neighbours": {"Pd1": "3 Zn (2 at 2.64 and 1 at 2.73 Å), 8 Pd at 2.71 to 2.93 Å and 1 Au at 2.82 Å [cuboctahedron]", "Pd2": "3 Zn (1 at 2.63 and 2 at 2.79 Å), 8 Pd at 2.70 to 2.83 Å and 1 Au at 2.73 Å [cuboctahedron]", "Pd3": "3 Zn (2 at 2.63 and 1 at 2.64 Å), 7 Pd at 2.71 to 2.90 Å and 2 Au at 2.84 Å [cuboctahedron]", "Pd4": "1 Zn at 2.65 Å, 9 Pd at 2.73 to 2.90 Å and 2 Au at 2.83 Å [cuboctahedron]", "Au": "12 Pd at 2.73 to 2.84 Å [cuboctahedron]", "Zn": "10 Pd at 2.63 to 2.79 Å and 2 Zn at 2.94 Å [cuboctahedron]"}, "shortest_distances_of_other_pairs_Å": {"Au–Zn": 3.76, "Au–Au": 3.96}, "lowest_mixture_of_other_formulas": [{"formula": "Pd2Zn", "space_group": "Pnma", "share_of_atoms": 0.409, "formation_energy_eV_per_atom": -0.48, "structure_is_from": "the Materials Project"}, {"formula": "Pd8Zn", "space_group": "I4/mmm", "share_of_atoms": 0.409, "formation_energy_eV_per_atom": -0.166, "structure_is_from": "OQMD"}, {"formula": "PdAu", "space_group": "I4_1/amd", "share_of_atoms": 0.182, "formation_energy_eV_per_atom": -0.111, "structure_is_from": "our own calculations"}], "energy_above_that_mixture_meV_per_atom": 4}, "structure": {"cell": {"a": 13.821, "b": 3.958, "c": 6.288, "beta": 108.24}, "sites": [["Pd", "4i", 0.1, 0, 0.4655], ["Pd", "4i", 0.1822, 0, 0.9177], ["Pd", "4i", 0.3536, 0, 0.7939], ["Pd", "4i", 0.4531, 0, 0.2737], ["Au", "2a", 0, 0, 0], ["Zn", "4i", 0.2756, 0, 0.3527]], "relaxed_in": "r²SCAN", "before_relaxation": {"source": "a calculated one from the Alexandria database", "space_group": "C2/m", "cell": {"a": 14.005, "b": 3.991, "c": 6.331, "beta": 107.8}, "sites": [["Pd", "4i", 0.0994, 0, 0.4652], ["Pd", "4i", 0.1821, 0, 0.9167], ["Pd", "4i", 0.3544, 0, 0.7958], ["Pd", "4i", 0.4536, 0, 0.2738], ["Au", "2a", 0, 0, 0], ["Zn", "4i", 0.2755, 0, 0.3523]]}}, "notes_on_the_results": {"notes": ["The relaxed crystal is itself among the listed phases, one from Alexandria.", "No lower state came from starting with parallel or opposed spins."]}, "run_times": {"relaxation_and_ground_state": ["The learned potential PET-MAD, first guess at the structure, which DFT may not use (11 atoms): 16 s on 4 vCPUs (AMD EPYC).", "r²SCAN single point, 2 runs (11 atoms): 16 s (225 k-points, light settings) and 21 s (72 k-points, spin-polarised) on 4 vCPUs (AMD EPYC).", "r²SCAN single point, 11 runs (11 atoms): from 11 s to 19 s (both of those: 225 k-points, spin-polarised, light settings) on 16 vCPUs (AMD EPYC), summing to 2.6 min.", "r²SCAN relaxation (11 atoms, 240 k-points, 5 steps): 13 s on 16 vCPUs (AMD EPYC).", "r²SCAN single point with band energies (11 atoms, 300 k-points, bands at 348 k-points): 23 s on 16 vCPUs (AMD EPYC).", "r²SCAN single point with density of states (11 atoms, 135 k-points, 1,080-point k-mesh for the density of states): 12 s on 16 vCPUs (AMD EPYC).", "r²SCAN+SOC single point with density of states (11 atoms, 135 k-points, 1,080-point k-mesh for the density of states): 56 s on 16 vCPUs (AMD EPYC).", "Together these used 73 vCPU-minutes."]}}